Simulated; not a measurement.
{"formula": "Ru2VGe", "space_group": "Fm-3m", "property": "magnetic order and moments", "units": {"net spin moment": "μB per formula unit", "spin moment of V": "μB"}, "notes": ["An atom's calculated moment is the spin within a sphere whose radius is about 0.4 of its shortest bond. That isn't what is measured: in an ionic crystal it leaves out part of the ion's spin, a tenth in one test. So no difference from a measured moment is worked out.", "A ground state's magnetic order is among collinear orders.", "A ground state's net spin moment is of the spins alone.", "A ground state's spin moment of V is of the spin within an atomic sphere.", "A hybrid's magnetic order is among a few collinear orders from r²SCAN's search.", "The starting structure is a calculated one from the Materials Project, with 4 atoms in the primitive cell.", "Each ground state has the lowest of a few collinear magnetic orders, which needn't be the real crystal's.", "A method without structure_from relaxed the crystal itself. Its time sums all of its runs on this crystal, with any search of magnetic orders. A method with structure_from starts from that ground state, whose runs its time leaves out, and so does one with relaxed_again_from, which then relaxes the crystal by its own method. Runs on elements and free atoms, which many crystals share, are mostly left out too. Machines differ, so like runs' times can differ severalfold. K-points are counted before symmetry."], "calculated": {"the local density approximation": [{"method": "LDA", "program": "our DFT code", "qualified_as": {"net spin moment": "in its own antiferromagnetic order"}, "values": {"magnetic order": "antiferromagnetic", "net spin moment": 0.0, "spin moment of V": 0.74}, "vCPU_hours": 0.27, "longest_run": "Our DFT code, LDA relaxation (8 atoms, 2,048 k-points, spin-polarised, 4 steps): 25 s on 16 vCPUs (AMD EPYC)"}], "GGAs": [{"method": "AM05", "program": "VASP 6.6.1", "qualified_as": {"net spin moment": "in its own antiferromagnetic order"}, "values": {"magnetic order": "antiferromagnetic", "net spin moment": 0.0, "spin moment of V": 0.81}}, {"method": "BLYP", "program": "our DFT code", "values": {"magnetic order": "ferromagnetic", "net spin moment": 1.0, "spin moment of V": 1.0}, "vCPU_hours": 0.36, "longest_run": "Our DFT code, BLYP single point (8 atoms, 2,048 k-points, spin-polarised): 38 s on 16 vCPUs (Intel Xeon)"}, {"method": "PBE", "program": "VASP 6.6.1", "qualified_as": {"magnetic order": "undecided"}, "values": {"magnetic order": "ferromagnetic", "net spin moment": 1.0, "spin moment of V": 0.97}}, {"method": "PBE", "program": "our DFT code", "qualified_as": {"magnetic order": "undecided"}, "values": {"magnetic order": "ferromagnetic", "net spin moment": 1.0, "spin moment of V": 0.97}, "vCPU_hours": 0.29, "longest_run": "Our DFT code, PBE relaxation (8 atoms, 2,048 k-points, spin-polarised, 4 steps): 32 s on 16 vCPUs (Intel Xeon)"}, {"method": "PBEsol", "program": "our DFT code", "qualified_as": {"net spin moment": "in its own antiferromagnetic order"}, "values": {"magnetic order": "antiferromagnetic", "net spin moment": 0.0, "spin moment of V": 0.85}, "vCPU_hours": 0.41, "longest_run": "Our DFT code, PBEsol single point (16 atoms, 256 k-points, spin-polarised, light settings): 38 s on 16 vCPUs (Intel Xeon)"}, {"method": "PBEsol", "program": "VASP 6.6.1", "qualified_as": {"magnetic order": "undecided", "net spin moment": "in its own antiferromagnetic order"}, "values": {"magnetic order": "antiferromagnetic", "net spin moment": 0.0, "spin moment of V": 0.85}}, {"method": "revPBE", "program": "our DFT code", "qualified_as": {"magnetic order": "undecided"}, "values": {"magnetic order": "ferromagnetic", "net spin moment": 1.0, "spin moment of V": 0.99}, "vCPU_hours": 0.26, "longest_run": "Our DFT code, revPBE relaxation (8 atoms, 2,048 k-points, spin-polarised, 4 steps): 19 s on 16 vCPUs (AMD EPYC)"}, {"method": "RPBE", "program": "our DFT code", "values": {"magnetic order": "ferromagnetic", "net spin moment": 1.0, "spin moment of V": 1.0}, "vCPU_hours": 0.27, "longest_run": "Our DFT code, RPBE relaxation (4 atoms, 16×16×16 k-mesh, spin-polarised, 4 steps): 25 s on 4 vCPUs (Intel Xeon)"}], "GGAs with dispersion forces": [{"method": "BEEF-vdW", "program": "VASP 6.6.1", "qualified_as": {"magnetic order": "undecided"}, "values": {"magnetic order": "ferromagnetic", "net spin moment": 1.0, "spin moment of V": 1.0}}, {"method": "optB86b-vdW", "program": "VASP 6.6.1", "qualified_as": {"magnetic order": "undecided"}, "values": {"magnetic order": "ferromagnetic", "net spin moment": 0.99, "spin moment of V": 0.96}}, {"method": "optB88-vdW", "program": "VASP 6.6.1", "qualified_as": {"magnetic order": "undecided"}, "values": {"magnetic order": "ferromagnetic", "net spin moment": 1.0, "spin moment of V": 0.98}}, {"method": "PBE+D3", "program": "our DFT code", "qualified_as": {"magnetic order": "undecided", "net spin moment": "in its own antiferromagnetic order"}, "values": {"magnetic order": "antiferromagnetic", "net spin moment": 0.0, "spin moment of V": 0.87}, "vCPU_hours": 0.23, "longest_run": "Our DFT code, PBE+D3 single point (8 atoms, 2,048 k-points, spin-polarised): 19 s on 4 vCPUs (AMD EPYC)"}, {"method": "rev-vdW-DF2", "program": "VASP 6.6.1", "qualified_as": {"magnetic order": "undecided"}, "values": {"magnetic order": "ferromagnetic", "net spin moment": 0.99, "spin moment of V": 0.95}}, {"method": "revPBE+D3", "program": "our DFT code", "qualified_as": {"magnetic order": "undecided", "net spin moment": "in its own antiferromagnetic order"}, "values": {"magnetic order": "antiferromagnetic", "net spin moment": 0.0, "spin moment of V": 0.87}, "vCPU_hours": 0.39, "longest_run": "Our DFT code, revPBE+D3 single point (16 atoms, 256 k-points, spin-polarised, light settings): 27 s on 16 vCPUs (Intel Xeon)"}, {"method": "rVV10", "program": "VASP 6.6.1", "qualified_as": {"magnetic order": "undecided"}, "values": {"magnetic order": "ferromagnetic", "net spin moment": 1.0, "spin moment of V": 0.94}}, {"method": "vdW-DF-cx", "program": "VASP 6.6.1", "qualified_as": {"magnetic order": "undecided", "net spin moment": "in its own antiferromagnetic order"}, "values": {"magnetic order": "antiferromagnetic", "net spin moment": 0.0, "spin moment of V": 0.87}}, {"method": "vdW-DF2", "program": "VASP 6.6.1", "values": {"magnetic order": "ferromagnetic", "net spin moment": 1.0, "spin moment of V": 0.99}}, {"method": "vdW-DF3-opt2", "program": "VASP 6.6.1", "qualified_as": {"magnetic order": "undecided", "net spin moment": "in its own antiferromagnetic order"}, "values": {"magnetic order": "antiferromagnetic", "net spin moment": 0.0, "spin moment of V": 0.88}}], "meta-GGAs": [{"method": "LAK", "program": "VASP 6.6.1", "qualified_as": {"net spin moment": "in its own antiferromagnetic order"}, "values": {"magnetic order": "antiferromagnetic", "net spin moment": 0.0, "spin moment of V": 1.06}}, {"method": "OFR2", "program": "VASP 6.6.1", "qualified_as": {"magnetic order": "undecided"}, "values": {"magnetic order": "ferromagnetic", "net spin moment": 1.0, "spin moment of V": 0.95}}, {"method": "revTPSS", "program": "VASP 6.6.1", "qualified_as": {"magnetic order": "undecided"}, "values": {"magnetic order": "ferromagnetic", "net spin moment": 1.0, "spin moment of V": 0.94}}, {"method": "r²SCAN", "program": "our DFT code", "qualified_as": {"magnetic order": "undecided"}, "notes": ["In our tests r²SCAN made most magnetic metals' net moments too large, a few by over half. A weak moment can be several times too large, and even a large one may not be real."], "values": {"magnetic order": "ferromagnetic", "net spin moment": 1.0, "spin moment of V": 1.04}, "vCPU_hours": 0.3, "longest_run": "Our DFT code, r²SCAN single point (16 atoms, 216 k-points, spin-polarised, light settings): 21 s on 4 vCPUs (AMD EPYC)"}, {"method": "r²SCAN", "program": "VASP 6.6.1", "qualified_as": {"magnetic order": "undecided"}, "notes": ["In our tests r²SCAN made most magnetic metals' net moments too large, a few by over half. A weak moment can be several times too large, and even a large one may not be real."], "values": {"magnetic order": "ferromagnetic", "net spin moment": 1.0, "spin moment of V": 1.04}}, {"method": "r²SCAN", "program": "ABINIT 10.8.3", "qualified_as": {"magnetic order": "undecided", "net spin moment": "in its own antiferromagnetic order"}, "notes": ["In our tests r²SCAN made most magnetic metals' net moments too large, a few by over half. A weak moment can be several times too large, and even a large one may not be real."], "values": {"magnetic order": "antiferromagnetic", "net spin moment": 0.0, "spin moment of V": 1.04}}, {"method": "r²SCAN+D3", "program": "our DFT code", "qualified_as": {"magnetic order": "undecided"}, "notes": ["In our tests, without D3, r²SCAN made most magnetic metals' net moments too large, a few by over half. A weak moment can be several times too large, and even a large one may not be real."], "values": {"magnetic order": "ferromagnetic", "net spin moment": 1.0, "spin moment of V": 1.03}, "vCPU_hours": 0.33, "longest_run": "Our DFT code, r²SCAN+D3 single point (16 atoms, 216 k-points, spin-polarised, light settings): 32 s on 4 vCPUs (Intel Xeon)"}, {"method": "r²SCAN+D4", "program": "our DFT code", "qualified_as": {"magnetic order": "undecided"}, "notes": ["In our tests, without D4, r²SCAN made most magnetic metals' net moments too large, a few by over half. A weak moment can be several times too large, and even a large one may not be real."], "values": {"magnetic order": "ferromagnetic", "net spin moment": 1.0, "spin moment of V": 1.04}, "vCPU_hours": 0.41, "longest_run": "Our DFT code, r²SCAN+D4 single point (8 atoms, 2,048 k-points, spin-polarised): 36 s on 16 vCPUs (Intel Xeon)"}, {"method": "r²SCAN+rVV10", "program": "our DFT code", "notes": ["In our tests, without rVV10, r²SCAN made most magnetic metals' net moments too large, a few by over half. A weak moment can be several times too large, and even a large one may not be real."], "values": {"magnetic order": "ferromagnetic", "net spin moment": 1.0, "spin moment of V": 1.03}, "vCPU_hours": 0.43, "longest_run": "Our DFT code, r²SCAN+rVV10 relaxation (8 atoms, 2,048 k-points, spin-polarised, 4 steps): 21 s on 16 vCPUs (AMD EPYC)"}, {"method": "SCAN", "program": "VASP 6.6.1", "qualified_as": {"magnetic order": "undecided", "net spin moment": "in its own antiferromagnetic order"}, "values": {"magnetic order": "antiferromagnetic", "net spin moment": 0.0, "spin moment of V": 0.97}}], "hybrid functionals": [{"method": "B3LYP", "program": "our DFT code", "qualified_as": {"magnetic order": "its energy against the other sort of order wasn't established", "net spin moment": "in its own antiferromagnetic order"}, "values": {"magnetic order": "antiferromagnetic", "net spin moment": 0.0, "spin moment of V": 1.09}, "vCPU_hours": 7.0, "longest_run": "Our DFT code, B3LYP relaxation (8 atoms, 216 k-points, spin-polarised, 5 steps): 9.9 min on 16 vCPUs (Intel Xeon)"}, {"method": "HSE06", "program": "our DFT code", "qualified_as": {"net spin moment": "in its own antiferromagnetic order"}, "notes": ["In a magnetic alloy or element, HSE06 has several states of the d orbitals, and one of lower symmetry may lie below this one. In our tests in HSE06 one did in four of eight such metals, by 0.04 to 0.21 eV per atom. Opposed spins can themselves lower the symmetry and reach such a state, so the difference between the two orders may be off by as much."], "values": {"magnetic order": "antiferromagnetic", "net spin moment": 0.0, "spin moment of V": 1.1}, "vCPU_hours": 6.5, "longest_run": "Our DFT code, HSE06 relaxation (8 atoms, 216 k-points, spin-polarised, 4 steps): 11 min on 16 vCPUs (Intel Xeon)"}, {"method": "HSE06+D3", "program": "our DFT code", "qualified_as": {"net spin moment": "in its own antiferromagnetic order"}, "notes": ["In a magnetic alloy or element, HSE06+D3 has several states of the d orbitals, and one of lower symmetry may lie below this one. In our tests in HSE06 one did in four of eight such metals, by 0.04 to 0.21 eV per atom. Opposed spins can themselves lower the symmetry and reach such a state, so the difference between the two orders may be off by as much."], "values": {"magnetic order": "antiferromagnetic", "net spin moment": 0.0, "spin moment of V": 1.06}, "vCPU_hours": 4.8, "longest_run": "Our DFT code, HSE06+D3 relaxation (8 atoms, 216 k-points, spin-polarised, 6 steps): 7.3 min on 16 vCPUs (Intel Xeon)"}, {"method": "HSEsol", "program": "our DFT code", "qualified_as": {"net spin moment": "in its own antiferromagnetic order"}, "notes": ["In a magnetic alloy or element, HSEsol has several states of the d orbitals, and one of lower symmetry may lie below this one. In our tests in HSE06 one did in four of eight such metals, by 0.04 to 0.21 eV per atom. Opposed spins can themselves lower the symmetry and reach such a state, so the difference between the two orders may be off by as much."], "values": {"magnetic order": "antiferromagnetic", "net spin moment": 0.0, "spin moment of V": 1.07}, "vCPU_hours": 7.4, "longest_run": "Our DFT code, HSEsol relaxation (8 atoms, 216 k-points, spin-polarised, 6 steps): 14 min on 16 vCPUs (Intel Xeon)"}, {"method": "PBE0", "program": "our DFT code", "qualified_as": {"magnetic order": "its energy against the other sort of order wasn't established", "net spin moment": "in its own antiferromagnetic order"}, "values": {"magnetic order": "antiferromagnetic", "net spin moment": 0.0, "spin moment of V": 1.09}, "vCPU_hours": 5.8, "longest_run": "Our DFT code, PBE0 single point (8 atoms, 216 k-points, spin-polarised): 5.2 min on 16 vCPUs (Intel Xeon)"}, {"method": "r²SCAN0", "program": "our DFT code", "qualified_as": {"magnetic order": "its energy against the other sort of order wasn't established", "net spin moment": "in its own antiferromagnetic order"}, "values": {"magnetic order": "antiferromagnetic", "net spin moment": 0.0, "spin moment of V": 1.13}, "vCPU_hours": 5.7, "longest_run": "Our DFT code, r²SCAN0 relaxation (8 atoms, 216 k-points, spin-polarised, 5 steps): 5.5 min on 16 vCPUs (Intel Xeon)"}, {"method": "r²SCANh", "program": "our DFT code", "qualified_as": {"net spin moment": "in its own antiferromagnetic order"}, "notes": ["In a magnetic alloy or element, r²SCANh has several states of the d orbitals, and one of lower symmetry may lie below this one. In our tests in HSE06 one did in four of eight such metals, by 0.04 to 0.21 eV per atom. Opposed spins can themselves lower the symmetry and reach such a state, so the difference between the two orders may be off by as much."], "values": {"magnetic order": "antiferromagnetic", "net spin moment": 0.0, "spin moment of V": 1.07}, "vCPU_hours": 5.6, "longest_run": "Our DFT code, r²SCANh relaxation (8 atoms, 216 k-points, spin-polarised, 4 steps): 9.2 min on 16 vCPUs (Intel Xeon)"}]}, "without_a_value": [{"methods": ["PBE+U in our DFT code"], "why": "Our set-up doesn't run it: PBE+U's Hubbard U and elements' energies were fitted to oxides, and don't hold in an alloy."}, {"methods": ["MS2 in VASP"], "why": "It gave no result. The electrons settled in another state when the bands were calculated."}, {"methods": ["r²SCAN-L in VASP"], "why": "It gave no result. The electrons did not reach self-consistency."}]}